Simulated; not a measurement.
{"formula": "GeIBr", "space_group": "P3m1", "property": "effective masses", "method": {"name": "r²SCAN+rVV10 without spin–orbit coupling or phonons, as the bare bands' conductivity masses, averaged over each edge's carriers at 300 K", "program": "The DFT code and BoltzTraP2 26.3.1", "known_error": "In our tests against HSE06 with spin–orbit coupling, r²SCAN's mean masses were 8% off for the electrons of 12 semiconductors and 13% off for the holes of nine, which were mostly too light."}, "notes": ["A carrier's mass is the harmonic mean over directions.", "The distance to the next band is the least at one k-point, among the states within 0.1 eV of the edge.", "Spin–orbit coupling on its heavy atoms can change the masses markedly.", "Coordinates of k are in the reciprocal axes of the conventional cell.", "The remaining notes are on the crystal's structure and ground state.", "The gap of a halide in r²SCAN+rVV10 is typically 25 to 35% too narrow, by our tests.", "With spin–orbit coupling a gap in r²SCAN+rVV10 is usually too narrow, so it needn't be nearer the real one than the gap without."], "structure": {"cell": {"a": 4.116, "c": 6.577}, "sites": [["Ge", "1a", 0, 0, 0], ["I", "1b", "1/3", "2/3", 0.2723], ["Br", "1c", "2/3", "1/3", 0.7639]], "relaxed_in": "r²SCAN+rVV10", "starting_structure": "a calculated one from the Open Quantum Materials Database"}, "values": {"electron_mass_mₑ": 0.39, "electron_masses_by_direction_mₑ": {"in the ab plane": 0.28, "along c": 1.4}, "electron_density_of_states_mass_mₑ": 0.45, "effective_density_of_conduction_states_at_300_K_per_cm3": 7.6e+18, "conduction_bottom_at": "A", "distance_to_the_next_conduction_band_eV": 0.67, "hole_mass_mₑ": 1.3, "hole_masses_by_direction_mₑ": {"in the ab plane": 1.2, "along c": 1.3}, "hole_density_of_states_mass_mₑ": 6.5, "effective_density_of_valence_states_at_300_K_per_cm3": 4.1e+20, "valence_top_at": "near k = (0.07, 0.03, 0.48)", "distance_to_the_next_valence_band_eV": 0.78}, "ground_state": {"method": "r²SCAN+rVV10", "program": "dft", "energy_above_hull_meV_per_atom": 10, "magnetic_order": "none"}, "run_times": {"this_property": ["r²SCAN+rVV10 single point with band energies, 6 runs (3 atoms, 144 k-points): from 5 s (bands at 1 k-point) to 15 s (bands at 255 k-points) on 4 vCPUs, summing to 55 s.", "BoltzTraP2, band interpolation and Boltzmann transport (3 atoms, 2 bands, 581 irreducible k-points): 10 s on 4 vCPUs (Intel Xeon).", "Together these used 4.3 vCPU-minutes."]}}